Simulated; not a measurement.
{"formula": "MgIrF6", "space_group": "P312", "property": "relaxed structure and formation energy", "method": {"name": "r²SCAN", "program": "Our DFT code, and our DFT code for spin–orbit coupling, in r²SCAN's locally collinear form", "known_error": "On oxides and halides in our tests, it missed measured formation enthalpies by 0.07 eV per atom and volumes by 1% on average. Its competing phases and elements may have used one too. Put on one zero, their energies agreed within 0.13 meV per atom in nine of ten, but about one magnetic run in fifty ended in another state."}, "notes": ["A learned potential took the relaxation's first steps, and DFT finished it. No distortion of lower symmetry was looked for, except any that an order of spins or orbitals brings, so the crystal may be unstable against one.", "The values with spin–orbit coupling rest on a further run, with no atom moved and the spins started along c. All the others leave it out. In our tests on six compounds, our DFT code and VASP differed by 0.01 eV per atom on average in the coupling's effect on the formation energy.", "The hull is built from a list of measured and predicted phases of these elements, in the same method. Most of those were relaxed by a learned potential and then loosely by DFT, which in a few left the potential's cell as it was.", "In our tests the cohesive energies of 22 transition metals missed by 0.4 eV per atom on average, and a compound carries its elements' errors in proportion.", "The formation energy is relative to hcp Mg, fcc Ir and F₂ molecules.", "Its gap is called direct or indirect in the zone of the magnetic cell, which is twice as large as the crystal's primitive cell and folds its bands.", "The magnetic orders were compared without spin–orbit coupling, which is strong on Ir, and can change which is lowest.", "r²SCAN can choose the wrong magnetic order, or give one to a crystal that really has none."], "caution": "Some of these results are doubtful; see the notes after them.", "values": {"formation_energy_eV_per_atom": -2.469, "energy_above_hull_meV_per_atom": 15, "cohesive_energy_eV_per_atom": 4.23, "band_gap_eV": 0.56, "gap_is_direct": false, "least_direct_gap_eV": 0.57, "density_g_per_cm3": 5.8, "volume_Å3_per_atom": 11.82, "magnetic_order": "antiferromagnetic", "kind_of_order_is_decided_in_this_method": true, "net_moment_μB_per_formula_unit": 0.0, "formation_energy_with_spin_orbit_eV_per_atom": -2.513, "band_gap_with_spin_orbit_eV": 0.75, "dimensions_of_bonding": 3, "is_polar": false, "nearest_neighbours_Å": {"Ir–F": 1.94, "Mg–F": 2.0}, "neighbours": {"Mg": "6 F at 2.00 Å [MgF₆ octahedron]", "Ir": "6 F at 1.94 Å [IrF₆ octahedron]", "F": "1 Ir at 1.94 Å and 1 Mg at 2.00 Å"}, "shortest_distances_of_other_pairs_Å": {"Mg–Ir": 3.64}, "lowest_mixture_of_other_formulas": [{"formula": "MgF2", "space_group": "P4_2/mnm", "share_of_atoms": 0.375, "formation_energy_eV_per_atom": -3.835, "structure_is_from": "the Materials Project"}, {"formula": "IrF3", "space_group": "R-3c", "share_of_atoms": 0.333, "formation_energy_eV_per_atom": -1.534, "structure_is_from": "the Materials Project"}, {"formula": "IrF6", "space_group": "Pnma", "share_of_atoms": 0.292, "formation_energy_eV_per_atom": -1.634, "structure_is_from": "the Materials Project"}], "energy_above_that_mixture_meV_per_atom": -43}, "structure": {"cell": {"a": 4.845, "c": 4.651}, "sites": [["Mg", "1a", 0, 0, 0], ["Ir", "1d", "1/3", "2/3", 0.5], ["F", "6l", 0.0136, 0.3413, 0.2513]], "relaxed_in": "r²SCAN", "before_relaxation": {"source": "a calculated one from the Alexandria database", "space_group": "P312", "cell": {"a": 4.947, "c": 4.706}, "sites": [["Mg", "1a", 0, 0, 0], ["Ir", "1d", "1/3", "2/3", 0.5], ["F", "6l", 0.0175, 0.3417, 0.2519]]}}, "notes_on_the_results": {"notes": ["Through its 6 F, Mg shares corners with 6 Ir. Through its 6 F, Ir shares corners with 6 Mg.", "The crystal lies 15 meV per atom above another structure of this formula, one built by analogy with a form of MgRhF₆, in space group R-3. That structure has a formation energy of −2.485 eV per atom and 12.4 Å³ per atom, and is listed with 8 atoms in its primitive cell. On its own mesh of k-points, that structure's gap is 0.5 eV in r²SCAN (a full calculation may find another magnetic order, and a gap that differs by about 1 eV).", "Without a U, the gap in r²SCAN of a compound with moments on an open d shell can be several times too narrow.", "Spin–orbit coupling takes its largest spin moment from 0.52 to 0.07 μB.", "The two runs' gaps are 0.77 eV with the coupling and 0.59 eV without it, and the gap that is given adds that change to the ground state's own.", "With spin–orbit coupling, Ir's spin density can point many ways within each atom, and r²SCAN has no unique form for that. The run with it takes the locally collinear form, which follows the spin's direction at each point. The gap and Ir's spin can depend strongly on that choice, and on the code. The projected form, which is our DFT code's default and takes only the spin along one axis, tends to give narrower gaps, and the multicollinear form wider ones. None is known to be the most accurate. We haven't tested this form's energies or densities of states against another code."]}, "run_times": {"relaxation_and_ground_state": ["The learned potential PET-MAD, first guess at the structure, which DFT may not use (8 atoms): 12 s on 4 vCPUs (AMD EPYC).", "Our DFT code, r²SCAN single point, 7 runs: from 6 s (8 atoms, 252 k-points, light settings) to 33 s (16 atoms, 144 k-points, spin-polarised, light settings) on 4 vCPUs (AMD EPYC), summing to 1.8 min.", "Our DFT code, r²SCAN single point, 5 runs (spin-polarised): from 9 s (16 atoms, 126 k-points, light settings) to 25 s (32 atoms, 96 k-points, light settings) on 16 vCPUs (AMD EPYC), summing to 79 s.", "Our DFT code, r²SCAN relaxation (8 atoms, 252 k-points, spin-polarised, 6 steps): 10 s on 16 vCPUs (AMD EPYC).", "Our DFT code, r²SCAN single point with band energies, 2 runs (16 atoms, 256 k-points, spin-polarised): 15 s (bands at 34 k-points) and 22 s (bands at 99 k-points) on 16 vCPUs (AMD EPYC).", "Our DFT code, r²SCAN single point with band energies (16 atoms, 75 k-points, bands at 11 k-points, spin-polarised): 38 s on 4 vCPUs (Intel Xeon).", "Our DFT code, r²SCAN+SOC single point with band energies (16 atoms, 75 k-points, bands at 11 k-points, with a search for the band edges over many further k-points): 3.9 min on 4 vCPUs (Intel Xeon).", "Together these used 60 vCPU-minutes."]}}